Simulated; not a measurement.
{"material": "amorphous Si₆₂Al₂₀K₁₃Zr₅ oxide", "family": "silicate glasses and oxynitrides", "design": {"base": "Si", "second": "Al", "second_percent": 20, "third": "K", "third_percent": 13, "fourth": "Zr", "fourth_percent": 5, "nitrogen": 0}, "nominal_atomic_percent": {"Al": 7.39, "K": 4.81, "O": 63.03, "Si": 22.92, "Zr": 1.85}, "method": "One cell of this glass, which learned potentials quenched from the melt and DFT then relaxed. One cell's values scatter about the glass's. Springs kept the hot anions from pairing. So fast a quench leaves more disorder than a real glass has, and the composition may really crystallise or unmix. VASP then calculated the cells in r²SCAN+rVV10 at one k-point, without spin. A cell counts as relaxed if no force is over 0.15 eV/Å. A learned potential proposes how the ions follow a strain or a field, and directions in which it slides are pinned. That can leave one cell's modulus a fifth too high. The moduli are Voigt's averages, an upper bound. Neighbours are counted within 1.32 times the cation's usual distance to its three nearest anions, and their means are over the cations. The mean bond length averages each kind of bond's median. The formation energy is from the elements' crystals and molecules, whose runs had their own cutoff and k-meshes, with no correction. The electrons' responses are plain r²SCAN's. The spectrum is of independent electrons on a finer mesh, with the empty bands raised by HSE06's shift. Tauc's line is fitted where α is 30,000 to 100,000 per cm, and no gap is given where it ends well below the cells' lowest transitions. The index is at 633 nm, from ε∞ in a finite field, with that spectrum's dispersion.", "check_against_measurements": {"summary": "Against measurements on dense films and bulk glasses of oxides and oxynitrides, this method's mean error, and its root-mean-square error in a change, were: density 1% low and 5% (45 cases); Young's modulus 18% low and 21% (29 cases); index 1% high and 3% (34 cases); dielectric constant κ 3% low and 37% (76 cases); Tauc gap 13% low and 23% (31 cases, and 1 with no value). Over amorphous materials of all sorts, they were 1% high and 2% for 50 bond lengths, and 1% high and 13% for 53 coordination numbers. No formation energy or thermal conductivity was compared.", "properties": {"density": {"bar": "met", "least_change_taken_as_resolved": "12%"}, "Young's modulus": {"bar": "missed, with an error in a change of 21% (23% among films), against a bar of 11% and 64% for predicting no change", "least_change_taken_as_resolved": "26%"}, "refractive index": {"bar": "missed, with an error in a change of 4.1% among films, against a bar of 3.5% and 19% for predicting no change", "least_change_taken_as_resolved": "7%"}, "dielectric constant κ": {"bar": "missed, with an error in a change of 37% (45% among films), against a bar of 15% and 90% for predicting no change", "least_change_taken_as_resolved": "57%"}, "Tauc gap": {"bar": "missed, with an error in a change of 23%, against a bar of 9% and 39% for predicting no change", "least_change_taken_as_resolved": "26%"}, "mean bond length": {"bar": "missed, with an error in a change of 2.7% among films, against a bar of 2% and 22% for predicting no change", "least_change_taken_as_resolved": "4%"}, "mean coordination number": {"bar": "missed, with an error in a change of 13% (15% among films), against a bar of 10% and 69% for predicting no change", "least_change_taken_as_resolved": "17%"}}}, "atoms_in_the_cell": {"Al": 7, "K": 5, "O": 63, "Si": 23, "Zr": 2}, "density_g_per_cm3": 2.54, "youngs_modulus_gpa": 67.125, "mean_coordination": 4.676, "mean_bond_length_angstrom": 1.994, "formation_energy_ev_per_atom": -3.003, "static_dielectric_constant": 5.492, "refractive_index": 1.532, "tauc_gap_ev": 6.126, "bulk_modulus_gpa": 43.252, "shear_modulus_gpa": 27.037, "electronic_dielectric_constant": 2.316, "hse06_gap_between_levels_at_gamma_ev": 6.038, "failures": [], "structure_from_the_learned_potential": {"cubic_cell_side_angstrom": 11.339, "positions_angstrom": {"Al": [[6.987, 11.259, 5.351], [4.119, 4.558, 7.702], [5.004, 0.592, 9.353], [4.052, 2.542, 0.387], [10.925, 10.012, 7.454], [4.238, 7.258, 3.197], [6.862, 2.394, 9.968]], "K": [[3.996, 9.73, 0.759], [11.267, 6.981, 8.964], [1.75, 0.241, 9.247], [7.873, 7.717, 0.079], [5.483, 4.64, 4.729]], "O": [[3.153, 4.948, 6.329], [7.735, 6.304, 8.89], [5.272, 1.781, 10.642], [6.41, 9.896, 4.471], [1.515, 4.251, 2.191], [1.102, 5.038, 4.731], [10.926, 0.6, 10.932], [2.688, 1.848, 3.767], [1.577, 10.78, 3.824], [9.693, 9.312, 4.263], [7.866, 3.149, 2.857], [11.197, 11.267, 6.302], [0.594, 4.924, 7.206], [10.786, 2.89, 0.914], [10.01, 8.664, 6.846], [5.347, 7.44, 4.574], [2.852, 9.429, 5.657], [0.656, 2.995, 8.901], [4.924, 6.828, 1.621], [8.5, 10.679, 6.096], [10.292, 9.352, 10.81], [1.04, 4.601, 10.912], [5.238, 5.845, 7.949], [1.681, 7.142, 6.414], [8.986, 5.125, 10.793], [10.351, 2.677, 6.766], [7.741, 8.049, 5.643], [6.965, 5.247, 1.382], [7.933, 1.144, 4.435], [1.003, 1.034, 1.842], [11.319, 1.602, 4.135], [0.161, 7.417, 0.449], [8.445, 9.775, 1.928], [9.611, 7.467, 2.357], [5.894, 8.039, 9.233], [7.899, 2.536, 0.025], [5.661, 9.108, 6.826], [0.865, 6.725, 2.841], [2.528, 2.469, 10.811], [4.0, 1.23, 8.084], [8.408, 11.126, 11.014], [9.805, 4.604, 8.432], [3.286, 5.824, 3.494], [5.192, 3.321, 7.039], [1.149, 9.323, 7.793], [3.99, 1.271, 1.585], [4.807, 10.245, 9.3], [5.689, 5.897, 10.591], [4.587, 4.137, 0.88], [7.056, 0.68, 1.959], [11.092, 9.518, 1.949], [10.548, 5.203, 1.525], [3.004, 4.356, 9.034], [1.613, 9.688, 11.25], [5.506, 2.011, 3.576], [3.496, 8.341, 7.988], [4.118, 11.054, 3.772], [3.26, 8.712, 3.131], [9.652, 0.75, 1.84], [6.464, 1.322, 8.546], [10.051, 10.869, 8.727], [5.78, 0.862, 6.089], [7.34, 3.779, 9.077]], "Si": [[2.951, 9.947, 4.114], [8.334, 11.291, 1.316], [5.333, 1.768, 7.296], [0.431, 4.191, 1.003], [0.292, 9.078, 0.428], [9.879, 10.838, 10.291], [6.108, 6.43, 9.119], [10.976, 1.267, 1.062], [4.96, 8.969, 8.289], [5.451, 5.506, 0.82], [6.197, 8.563, 5.348], [10.973, 6.758, 1.826], [2.287, 8.569, 6.923], [8.959, 9.115, 5.736], [1.764, 5.435, 3.32], [7.094, 1.802, 3.179], [8.462, 4.891, 9.291], [1.879, 3.6, 9.857], [11.012, 3.729, 7.793], [4.104, 1.226, 3.178], [9.713, 9.078, 2.69], [1.69, 5.521, 6.168], [1.313, 1.001, 3.456]], "Zr": [[8.484, 4.024, 1.097], [10.013, 1.154, 5.544]]}}, "structure_relaxed_by_dft": {"cubic_cell_side_angstrom": 11.323, "positions_angstrom": {"Al": [[6.974, 11.228, 5.344], [4.125, 4.552, 7.688], [5.002, 0.608, 9.347], [4.047, 2.537, 0.396], [10.909, 10.0, 7.43], [4.223, 7.247, 3.192], [6.86, 2.4, 9.963]], "K": [[3.991, 9.664, 0.732], [11.211, 6.987, 8.951], [1.749, 0.237, 9.24], [7.859, 7.713, 0.078], [5.504, 4.638, 4.714]], "O": [[3.145, 4.925, 6.323], [7.73, 6.31, 8.86], [5.273, 1.797, 10.632], [6.409, 9.869, 4.454], [1.515, 4.226, 2.198], [1.09, 5.031, 4.73], [10.9, 0.602, 10.902], [2.682, 1.855, 3.769], [1.569, 10.769, 3.829], [9.67, 9.31, 4.255], [7.867, 3.144, 2.859], [11.179, 11.247, 6.27], [0.589, 4.925, 7.21], [10.778, 2.883, 0.901], [10.006, 8.639, 6.83], [5.331, 7.422, 4.567], [2.857, 9.424, 5.663], [0.672, 2.983, 8.893], [4.904, 6.826, 1.611], [8.475, 10.646, 6.104], [10.276, 9.342, 10.785], [1.055, 4.597, 10.896], [5.229, 5.853, 7.929], [1.686, 7.132, 6.407], [8.958, 5.156, 10.794], [10.343, 2.666, 6.767], [7.729, 8.017, 5.635], [6.947, 5.23, 1.397], [7.919, 1.119, 4.42], [1.008, 1.024, 1.833], [11.292, 1.612, 4.117], [0.155, 7.41, 0.444], [8.422, 9.76, 1.919], [9.597, 7.451, 2.362], [5.887, 8.038, 9.23], [7.909, 2.543, 0.023], [5.66, 9.098, 6.816], [0.873, 6.709, 2.831], [2.528, 2.449, 10.803], [3.998, 1.243, 8.075], [8.383, 11.111, 10.988], [9.793, 4.582, 8.448], [3.287, 5.805, 3.494], [5.204, 3.324, 7.024], [1.146, 9.317, 7.788], [3.991, 1.268, 1.589], [4.802, 10.246, 9.283], [5.695, 5.887, 10.574], [4.562, 4.137, 0.874], [7.035, 0.684, 1.948], [11.072, 9.515, 1.942], [10.54, 5.19, 1.521], [3.031, 4.338, 9.032], [1.614, 9.68, 11.227], [5.498, 2.018, 3.581], [3.493, 8.33, 7.986], [4.115, 11.044, 3.786], [3.247, 8.699, 3.134], [9.641, 0.745, 1.835], [6.465, 1.328, 8.535], [10.024, 10.851, 8.695], [5.773, 0.851, 6.078], [7.31, 3.796, 9.078]], "Si": [[2.944, 9.938, 4.117], [8.318, 11.279, 1.309], [5.333, 1.769, 7.28], [0.438, 4.181, 1.0], [0.29, 9.07, 0.423], [9.854, 10.826, 10.261], [6.102, 6.43, 9.103], [10.964, 1.262, 1.052], [4.956, 8.963, 8.28], [5.439, 5.499, 0.82], [6.188, 8.541, 5.34], [10.959, 6.746, 1.822], [2.285, 8.562, 6.921], [8.945, 9.089, 5.727], [1.764, 5.417, 3.319], [7.081, 1.8, 3.173], [8.447, 4.898, 9.289], [1.892, 3.591, 9.849], [11.002, 3.718, 7.797], [4.097, 1.228, 3.184], [9.692, 9.066, 2.682], [1.684, 5.511, 6.166], [1.308, 1.004, 3.45]], "Zr": [[8.49, 4.027, 1.11], [9.989, 1.156, 5.524]]}}, "run_times": ["melt and quench on the learned potential PET-MAD-S 1.6 (with VASP's single points, to correct its pressure), 6 runs (100 to 102 atoms): 4,226 to 6,558 s each on 4 vCPUs (AMD EPYC, Intel Xeon).", "r²SCAN+rVV10 relaxation in VASP, 6 runs (100 to 102 atoms): 405 to 2,077 s each on 16 vCPUs (AMD EPYC, Intel Xeon).", "r²SCAN response to a field in VASP, 4 runs (100 to 101 atoms): 1,666 to 2,738 s each on 16 vCPUs (AMD EPYC).", "r²SCAN response to a field in VASP (again, by damped steps, as the Born charges had missed their sum rule), 3 runs (100 to 101 atoms): 1,513 to 2,654 s each on 16 vCPUs (AMD EPYC).", "r²SCAN+rVV10 force constants in VASP, 4 runs (100 to 101 atoms): 605 to 906 s each on 16 vCPUs (AMD EPYC, Intel Xeon).", "r²SCAN+rVV10 elastic constants in VASP, 6 runs (100 to 102 atoms): 653 to 1,604 s each on 16 vCPUs (AMD EPYC, Intel Xeon).", "HSE06 levels in VASP, 4 runs (100 to 101 atoms): 148 to 185 s each on 16 vCPUs (AMD EPYC, Intel Xeon).", "r²SCAN optical spectrum in VASP, 4 runs (100 to 101 atoms): 419 to 691 s each on 16 vCPUs (AMD EPYC, Intel Xeon)."]}